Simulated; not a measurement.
{"formula": "PdPtF6", "space_group": "P2_1/c", "property": "magnetic ordering temperature, exchange couplings and magnons", "method": {"name": "r²SCAN fit to collinear orders' energies, with a classical Monte Carlo", "program": "The DFT code and UppASD 6.0.2", "known_error": "On insulators in our tests, it came within a quarter of the measured ordering temperature for 8 of 17, and was mostly too high."}, "notes": ["The couplings are from the energies of collinear orders, with the relaxed crystal held. 18 runs were made, in cells of up to 32 atoms. The k-meshes have 24 to 54 points.", "The Curie–Weiss temperature is much rougher than an ordering temperature, and can have the wrong sign where couplings compete.", "A coupling's neighbours are the number of such pairs that an atom of its first site has, on average.", "With the same couplings, quantum spins S would have mean-field and Curie–Weiss temperatures (S + 1)/S times as large as these classical ones.", "The values leave out spin–orbit coupling.", "The remaining notes are on the crystal's structure and ground state.", "r²SCAN can choose the wrong magnetic order, or give one to a crystal that really has none."], "caution": "The crystal's structure or ground state is in some doubt; see the notes after the results.", "structure": {"cell": {"a": 5.101, "b": 5.581, "c": 9.1, "beta": 123.21}, "sites": [["Pd", "2a", 0, 0, 0], ["Pt", "2d", 0.5, 0, 0.5], ["F", "4e", 0.1112, 0.165, 0.4284], ["F", "4e", 0.2836, 0.6931, 0.4306], ["F", "4e", 0.4106, 0.0458, 0.2642]], "relaxed_in": "r²SCAN", "starting_structure": "a calculated one from the Alexandria database"}, "values": {"curie_temperature_K": 54, "mean_field_temperature_K": 66, "curie_weiss_temperature_K": 66, "model_keeps_the_order": true, "magnon_bandwidth_meV": 26, "spin_wave_stiffness_meV_Å2": 122, "exchange_stiffness_pJ_per_m": 0.9, "mean_spins_with_what_they_induce_μB": {"Pd": 2.0}, "chief_couplings": [{"pair": "Pd–Pd", "distance_Å": 5.1, "neighbours": 2, "J_meV": 0.76}, {"pair": "Pd–Pd", "distance_Å": 5.34, "neighbours": 4, "J_meV": 0.61}, {"pair": "Pd–Pd", "distance_Å": 5.39, "neighbours": 4, "J_meV": 0.69}, {"pair": "Pd–Pd", "distance_Å": 5.58, "neighbours": 2, "J_meV": 0.84}, {"pair": "Pd–Pd", "distance_Å": 7.56, "neighbours": 2, "J_meV": 2.94}, {"pair": "Pd–Pd", "distance_Å": 7.61, "neighbours": 2, "J_meV": 1.39}, {"pair": "Pd–Pd", "distance_Å": 9.1, "neighbours": 2, "J_meV": -0.03}]}, "measured": ["Measured on PdPtF6 (R-3): Curie temperature 25 K.", "Measured on PdPtF6 (LiSbF6 type, R-3): Curie-Weiss temperature 22 K."], "ground_state": {"method": "r²SCAN", "program": "dft", "energy_above_hull_meV_per_atom": 11, "magnetic_order": "ferromagnetic"}, "notes_on_the_results": {"notes": ["They are fitted to E = −Σ J e·e over pairs of unit vectors, so a positive J favours parallel spins. There are 7 couplings, out to 9.1 Å, which take in those of longer bonds. The fit has no separate term for 3 bonds within that reach, the shortest at 7.56 Å, so their couplings are either missing or taken in by others. The fit misses the energies by 0.02 meV per spin, where those energies span 13 meV per spin.", "All of one atom's couplings add up to: Pd +17.0 meV.", "In the model this order is stable against every small turn, so no spiral, canting or other order lies lower.", "The magnons are from linear spin-wave theory without anisotropy. Their stiffness is the geometric mean of three principal values that run from 110 to 140 meV Å².", "The remaining notes are on the crystal's structure and ground state.", "The crystal lies 11 meV per atom above another structure of this formula, a measured one (COD 1538920) in space group R-3.", "Without a U, the gap in r²SCAN of a compound with moments on an open d shell can be several times too narrow."]}, "run_times": {"this_property": ["r²SCAN single point, 17 runs (spin-polarised): from 7 s (16 atoms, 54 k-points) to 25 s (32 atoms, 3×3×3 k-mesh) on 16 vCPUs (AMD EPYC), summing to 4.0 min.", "r²SCAN single point (16 atoms, 54 k-points, spin-polarised): 16 s on 4 vCPUs (AMD EPYC).", "UppASD, classical Heisenberg Monte Carlo temperature scan with the model's ground state and spin waves (2 spins and 18 couplings per cell, supercells of some thousands of spins): 16 s on 16 vCPUs (Intel Xeon).", "Together these used 69 vCPU-minutes."]}}